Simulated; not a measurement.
{"formula": "LuNbO4", "space_group": "C2/c", "property": "a calculation that gave no result", "of": {"calculation": "a search for hops in a learned potential", "settings": {"ion": "Lu", "by": "interstitial"}}, "method": {"name": "a search for hops in a learned potential, for the crystal as relaxed in r²SCAN", "program": "UPET 0.3.1, and the DFT code"}, "notes": ["The remaining notes are on the crystal's structure and ground state.", "In a wide-gap oxide of Ti, V, Nb, Ta, Mo or W, the gap in r²SCAN is typically 0 to 15% below the measured edge of absorption, by our tests."], "caution": "Some of these results are doubtful; see the notes after them.", "structure": {"cell": {"a": 7.014, "b": 10.833, "c": 5.054, "beta": 132.17}, "sites": [["Lu", "4e", 0, 0.1282, 0.25], ["Nb", "4e", 0, 0.6097, 0.25], ["O", "8f", 0.1651, 0.2881, 0.6631], ["O", "8f", 0.2499, 0.0324, 0.793]], "relaxed_in": "r²SCAN", "starting_structure": "a calculated one from the Materials Project"}, "ground_state": {"method": "r²SCAN", "program": "dft", "energy_above_hull_meV_per_atom": 0, "magnetic_order": "none"}, "notes_on_the_results": {"notes": ["No barrier is given for interstitial Lu, since the search in the learned potential failed to reach the saddle of a hop that may decide the barrier, and a second search, in PET-OMat, gave no sound path either. So DFT had no sound path to calculate. The search ran in the learned potential PET-MAD, in a supercell of 72 atoms that repeats every 10.0 Å, with the crystal's lattice held. The interstitial and its saddles were then relaxed again in a cell of 288 atoms (14.8 Å), whose energies are given. The potential has no notion of charge. The interstitial is at (0.50, 0.35, 0.25), with 6 O at 2.11 to 2.20 Å, 2 more O at 2.86 Å and 3 Nb at 2.92 to 2.97 Å. Energies are counted from the interstitial's lowest form. The lowest hops are one in which 2 atoms move together, by 2.54 and 2.53 Å, with its saddle at 1.30 eV (1.82 in the smaller cell); one of 3.39 Å, at 2.94 eV (2.48 in the smaller cell); one in which 2 atoms move together, by 3.01 and 2.53 Å, at 3.99 eV; one of 4.11 Å in the bc plane, at 4.59 eV. Of 9 candidate hops, 4 were followed to a saddle. As the potential relaxes them, without DFT, the hops that it followed to a saddle cross the crystal along c at 1.30 eV, which fails a check and may be far off. That figure doesn't count as a value. Halfway along, and roughly relaxed by the potential in the smaller cell, one hop whose saddle wasn't reached lies at 0.70 eV. The search broke down there, so that is no result. Its band had its highest image at 4.06 eV when given up, which is no result either. The search was then repeated with PET-OMat as the potential. As the potential relaxes them, without DFT, the hops that it followed to a saddle cross the crystal along c at 1.38 eV, which fails a check and may be far off. That figure doesn't count as a value. Halfway along, and roughly relaxed by the potential in the smaller cell, one hop whose saddle wasn't reached lies at 1.10 eV. The search broke down there, so that is no result. Its band had its highest image at 4.02 eV when given up, which is no result either. Every barrier, place, length and energy here, but the perfect crystal's, comes from structures that the learned potential relaxed and DFT didn't. Fixed settings of the search for hops, unless a run says otherwise: BFGS relaxes the defect's forms to 0.015 eV/Å or for 150 steps, whichever comes first. A band starts with 5 to 9 images between its ends, and has springs of 1 eV/Å² and the improved tangent. FIRE moves it to 0.3 eV/Å or for 25 steps, and then, with its top image climbing and looser limits for the others, to 0.04 eV/Å or for 80 steps. A band that passes a resting place is split there. A top image that hasn't settled is then moved on its own, by BFGS. A hop is given up if its ends relax to other places, if over 0.12 eV/Å is left on its top image, or if an atom jumps over 2.2 Å between images. In a larger cell BFGS relaxes each form and saddle to 0.01 eV/Å or for 110 steps, with a saddle kept from moving along its band. Any band still running 120 minutes into the search is stopped, and so is any relaxation at 180 minutes. Within one search, any second potential only recalculates the energies, with no atom moved, and its figures aren't given here.", "In hindsight, the atoms don't move in step in the hop whose moves are 3.01 and 2.53 Å, though they're said to move together. At the top of its path, at least one of them has under a third of the fastest one's pace, for the length of its move."]}, "run_times": {"this_calculation": ["The learned potential PET-MAD, relaxations and nudged elastic bands for an interstitial's hops (73 atoms, at least 4 paths, minima and saddles relaxed again with 289 atoms): 66 min on 16 vCPUs (AMD EPYC).", "The learned potential PET-OMat, relaxations and nudged elastic bands for an interstitial's hops (73 atoms, at least 6 paths, minima and saddles relaxed again with 289 atoms): 78 min on 16 vCPUs (Intel Xeon).", "Together these used 38 vCPU-hours."]}}